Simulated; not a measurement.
{"formula": "YCoZn", "space_group": "Pnma", "property": "Bader charges", "method": {"name": "r²SCAN, with Bader's analysis of the density", "program": "our DFT code", "known_error": "In our tests on over 100 crystals, our DFT code's and VASP's mean charges of an element differed by 0.01 e in the median, and by about 0.3 e at most, in perchlorates, where our DFT code's match a calculation with all the electrons."}, "notes": ["A Bader charge is not an oxidation state: in a salt it's usually smaller, and in an alloy it also counts how the atoms share the space.", "Our own script averages the atoms' charges, and gives any maximum of the density on a bond between two like atoms of a non-metal or metalloid to those atoms.", "Electrons between the atoms, as in an electride, count as an atom's unless the density has a maximum there.", "The remaining notes are on the crystal's structure and ground state.", "r²SCAN puts the magnetic metals Cr, Fe and Co too low in energy beside many of their compounds, so one that has been made can seem unstable, most of all where that element is among its competing phases.", "r²SCAN can give a metal moments that are too large, or that the real one lacks, and can choose the wrong order."], "structure": {"cell": {"a": 6.895, "b": 3.838, "c": 8.162}, "sites": [["Y", "4c", 0.0386, 0.25, 0.1819], ["Co", "4c", 0.2633, 0.25, 0.8801], ["Zn", "4c", 0.1354, 0.25, 0.5596]], "relaxed_in": "r²SCAN", "starting_structure": "a guess, made by putting other elements into another crystal's structure, and relaxing or resizing it with learned potentials"}, "values": {"mean_charges_e": {"Y": 1.53, "Co": -1.03, "Zn": -0.5}, "mean_basin_volumes_Å3": {"Y": 15.9, "Co": 19.9, "Zn": 18.2}}, "ground_state": {"method": "r²SCAN", "program": "our DFT code", "energy_above_hull_meV_per_atom": 128, "magnetic_order": "antiferromagnetic"}, "run_times": {"this_property": ["Our DFT code, r²SCAN single point with Bader charges (12 atoms, 396 k-points, spin-polarised): 69 s on 16 vCPUs (AMD EPYC)."]}}